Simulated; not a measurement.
{"formula": "BeSiAsP", "space_group": "Cc", "property": "point defect", "of": {"defect": "Li on Be's site"}, "method": {"name": "DD-RSH-CAM supercell at one k-point, with the atoms held where r²SCAN left them after a search in PBEsol, and corrected for its size", "program": "VASP 6.6.1, with our DFT code for the band gap and the permittivities, and pydefect 0.10.1 for the correction", "known_error": "Four deep acceptors' levels were 0.4 to 1.2 eV deeper than measured."}, "notes": ["Charges from +1 to −1 were calculated, in a supercell of 48 atoms whose images lie 9.8 Å apart. There, at one mean-value k-point, away from Γ, VASP relaxed six defect structures with PBEsol, and then, with r²SCAN, the best at each charge that the defect held. A relaxation stops, often at its first step in the second functional, once it is predicted to gain under 4 meV more in the first or 8 meV in the second, and that gain is counted. One that runs out of steps may have up to 50 meV left. The size correction (after Kumagai and Oba) uses a static permittivity of 10.1 to 10.5 by axis.", "The remaining notes are on the crystal's structure and ground state.", "The gap in r²SCAN is typically 20 to 30% too narrow, by our tests."], "caution": "Some of these results are doubtful; see the notes after them.", "structure": {"cell": {"a": 7.39, "b": 7.39, "c": 6.372, "beta": 125.22}, "sites": [["Be", "4a", 0, 0.133, 0], ["Si", "4a", 0.0134, 0.3807, 0.4999], ["As", "4a", 0.1241, 0.1164, 0.7501], ["P", "4a", 0.1392, 0.3685, 0.2499]], "relaxed_in": "r²SCAN", "starting_structure": "a calculated one from the Open Quantum Materials Database"}, "values": {"stable_charges": null, "transition_levels": null}, "ground_state": {"method": "r²SCAN", "program": "our DFT code", "energy_above_hull_meV_per_atom": 4, "magnetic_order": "none"}, "notes_on_the_results": {"notes": ["VASP then ran DD-RSH-CAM on two of the defect's structures and on the perfect cell, with the atoms held. Those are the states that were stable in r²SCAN or might become so, and the hybrid hasn't tested any other charge. The valence-band top is the perfect cell's highest level, moved by r²SCAN's step from its k-point to the true top, and the gap of 1.8 eV is DD-RSH-CAM's by our DFT code. DD-RSH-CAM's share of exact exchange falls from 100% at short range to 11% at long range, which is the inverse of the crystal's electronic permittivity, and is half way between at 0.4 Å.", "Its levels in DD-RSH-CAM aren't settled, since at a charge of 0 a carrier has a wide orbital, which in so small a cell gains up to 0.2 eV too much by exchange with itself.", "Counting from the valence-band top, the study from r²SCAN's energies, in HSE06's gap of 1.7 eV, has (0/−1) shallow, about 0.047 eV from the valence-band top by a hydrogen-like model.", "These further numbers aren't settled. By DD-RSH-CAM's own states, at 0 and −1, (0/−1) lies 0.36 eV above the valence-band top. The energy of so spread a hole depends on the cell. At its one k-point, the perfect crystal's highest filled level lies 0.22 eV below the valence-band top, and the hole gains up to 0.21 eV by exchange with itself."]}, "run_times": {"this_property": ["Our DFT code, r²SCAN DFPT permittivity and Born charges with their ground state (8 atoms, 147 k-points, 686-point k-mesh for the density and further k-points of its own for the field's response): 62 s on 16 vCPUs (AMD EPYC).", "Our DFT code, RPA@r²SCAN dielectric matrix at one q-point with its ground state (8 atoms, 9 k-points, 1,276 empty bands, 150 eV screening cutoff): 39 s on 16 vCPUs (AMD EPYC).", "Our DFT code, DD-RSH-CAM single point (8 atoms, 5×5×5 k-mesh): 55 s on 16 vCPUs (AMD EPYC).", "Our DFT code, DD-RSH-CAM's screened stand-in single point with band energies, 2 runs (8 atoms, 5×5×5 k-mesh): 66 s (bands at 1 k-point) and 75 s (bands at 2 k-points) on 16 vCPUs (AMD EPYC).", "Our DFT code, r²SCAN single point (8 atoms, 75 k-points): 9 s on 4 vCPUs (AMD EPYC).", "Our DFT code, HSE06 single point with band energies, 2 runs (8 atoms, 5×5×5 k-mesh): 47 s (bands at 1 k-point) and 58 s (bands at 2 k-points) on 16 vCPUs (AMD EPYC).", "Our DFT code, r²SCAN single point with band energies (8 atoms, 128 k-points, bands at 4 k-points): 12 s on 4 vCPUs (AMD EPYC).", "Our DFT code, r²SCAN DFPT Γ-point phonons, permittivity and Born charges with their ground state (8 atoms, 147 k-points, 686-point k-mesh for the density and further k-points of its own for the field's response): 75 s on 16 vCPUs (AMD EPYC).", "pydefect, finite-size charge corrections, 6 runs: 2 to 3 s each on 4 vCPUs, summing to 13 s.", "Its runs, timed or not, include those on the perfect crystal, and the semilocal search for the defect's structures."]}}